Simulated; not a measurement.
{"material": "amorphous SiO₂/largely crystalline HfO₂ with an oxide layer of 50% Dy and 50% Mg", "family": "dipole layers between amorphous silica and largely crystalline hafnia", "design": {"dopant": "Mg", "codopant": "Dy", "share": 50}, "added_cations_1e14_per_cm2": {"Dy": 3.63, "Mg": 3.63}, "method": "Learned potentials made this structure. NEP89 quenched the two films, and PET-MAD relaxed them, and then, with every mass set to 25 u, melted the middle of the stack at 5000 K, held it at 3200 K for 4.5 ps, cooled it to 1400 K in 9 ps and then to 100 K, and relaxed it. r²SCAN in our DFT code at 500 eV (PAW, Γ point, dipole correction) then relaxed it for up to 12 steps, towards 0.12 eV/Å. Atoms tagged 0 stayed where the potentials put them, and those tagged 2 moved as one body. The undoped stacks' and crystalline oxides' values were calculated beforehand in our DFT code, with the same PAW files. A threshold shift is the vacuum step of a blank, which is the same stack with a layer of HfO₂, less this stack's. The learned potential is poor for open 4f shells, so it melted Y in place of Dy, and only the DFT relaxation tells the two apart. There Dy is trivalent, with its 4f electrons held in the core, so their levels are left out of the gap.", "check_against_measurements": "This method missed its check: for six elements, differences between mean shifts were 0.32 V off, where 0.25 was allowed and predicting no change gives 0.44. That supports a large change's direction, and not its size. The other quantities are unchecked. Measured with Dy alone, in other stacks: about −0.25 V from a 1 nm cap, of which an unknown share reached the interface (Van Elshocht et al., Journal of Vacuum Science and Technology B 27, 209, 2009).", "limits": "There is no silicon channel, gate metal or fixed charge, and the layer was put at the interface by hand. The potentials have no explicit long-range electrostatics. PET-MAD's energies favour large dipoles more than r²SCAN's do, so it probably exaggerates differences between layers. The slab's free faces can set its gap. The melt's height is fixed by an assumed volume for each oxide, which the added thickness mostly repeats.", "note": "This is one small glass. Its step scatters from glass to glass by 0.6 to 1.2 V, depending on the layer, so only the mean of many is a prediction. A state's shares are as our DFT code divides it among the atoms, and another division would give other shares.", "caution": "Some of these results are doubtful; see the notes after them.", "zero_of_the_shifts": "The blank only adds HfO₂ to HfO₂, which should shift nothing, yet its vacuum step lies 0.26 ± 0.05 V from that of the stack with no layer, for an unknown cause. So the zero of these shifts is unsure by about that much, and those from the blank were mostly more negative than the measured ones.", "threshold_shift_of_all_cells_V": {"mean": -0.388, "standard_error": 0.078, "cells": 128, "mean_from_the_stack_with_no_layer": -0.124}, "r2SCAN": {"vacuum_step_hafnia_less_silica_eV": -1.444, "slab_gap_eV": 4.287, "highest_filled_state_shares": {"Si": 0.0, "O": 0.95, "Hf": 0.04, "Mg": 0.0, "Dy": 0.0}, "lowest_empty_state_shares": {"Si": 0.0, "O": 0.42, "Hf": 0.58, "Mg": 0.0, "Dy": 0.0}, "threshold_shift_V": -0.161, "largest_force_left_eV_per_angstrom": 0.331, "dopants": {"Dy": {"effective_coordination_number": 6.15, "oxygen_bond_angstrom": 2.293, "share_of_its_oxygens_on_Si": 0.62, "share_of_its_oxygens_on_Hf": 0.43}, "Mg": {"effective_coordination_number": 4.31, "oxygen_bond_angstrom": 2.045, "share_of_its_oxygens_on_Si": 0.61, "share_of_its_oxygens_on_Hf": 0.44}}, "Si_O_Si_bridges": 40, "oxygens_on_one_Si": 16, "O_O_bonds": 0}, "structure_from_the_learned_potentials": {"cell_angstrom": [10.5, 10.5, 29.0], "elements": "Si Si O O Si O O Si O Si Si Si O O O O Si Si O O O O Si O O O O O Si O Si O O O O O Si O Si O Si O O O O O O O O O Si O Si Si Si Si O Si O O O O O Si Si O O O O O O Si O Hf O Hf O O O O O O O O O Hf O Hf Hf O O O O O O Hf Hf O Hf Hf O O O O O O Hf Hf O Hf Hf Hf O O Hf O Hf O O Hf O Hf O O Hf Hf O Hf O O O O O O Hf O O O O Hf O Hf O O Mg O Dy Mg O O Mg O O O O Dy O Mg Dy O O Dy", "tags": "011000010001101000101101010110100101011010111000000101110001111011010101222121111121211212211212111121122221112122212222222212112221112211221111111111111111111111", "positions_angstrom": [[4.136, 7.156, 6.584], [0.562, 0.274, 14.326], [7.994, 4.455, 11.44], [8.192, 3.64, 8.903], [0.783, 10.255, 6.236], [3.46, 0.611, 9.268], [5.888, 6.121, 8.803], [7.264, 4.381, 15.467], [10.328, 5.417, 8.181], [1.398, 2.364, 6.73], [1.23, 7.497, 6.155], [9.725, 7.889, 10.735], [2.05, 3.943, 16.327], [1.045, 3.868, 6.306], [2.268, 3.258, 9.814], [9.166, 0.664, 9.101], [3.33, 0.616, 7.661], [4.938, 7.411, 9.2], [3.742, 9.314, 13.752], [4.761, 0.127, 7.122], [3.89, 3.109, 13.72], [4.618, 8.972, 18.024], [5.347, 4.935, 7.781], [6.003, 1.76, 12.857], [4.253, 4.158, 8.69], [1.049, 9.288, 13.566], [7.31, 9.97, 7.337], [0.704, 7.09, 10.488], [8.711, 0.301, 10.664], [4.71, 5.647, 6.465], [8.663, 3.421, 10.463], [0.608, 2.029, 8.111], [0.932, 1.259, 5.601], [1.24, 1.118, 10.574], [3.703, 7.352, 8.143], [3.162, 5.449, 10.799], [5.804, 9.42, 7.406], [4.648, 3.35, 11.135], [6.868, 7.428, 14.887], [8.168, 1.87, 6.956], [0.901, 2.448, 9.684], [9.794, 10.191, 6.833], [8.475, 1.876, 11.183], [8.9, 7.297, 11.974], [7.166, 5.808, 14.535], [0.265, 6.257, 5.712], [1.03, 7.616, 7.785], [5.348, 8.243, 6.338], [2.071, 10.156, 7.255], [5.714, 8.797, 8.909], [7.937, 3.423, 7.329], [10.294, 3.394, 10.336], [8.584, 0.428, 7.58], [2.727, 0.473, 10.726], [3.601, 4.053, 10.135], [3.87, 6.491, 11.814], [6.418, 3.913, 7.152], [10.377, 4.962, 6.619], [2.784, 7.264, 5.728], [4.643, 7.519, 10.788], [2.531, 9.484, 11.323], [6.699, 8.038, 13.372], [9.882, 0.757, 13.323], [0.256, 6.779, 8.95], [4.587, 2.4, 12.445], [7.494, 10.094, 11.498], [2.973, 2.084, 7.031], [9.27, 7.545, 9.217], [0.846, 8.879, 5.385], [2.688, 7.252, 12.641], [8.918, 4.305, 6.374], [2.472, 8.858, 12.837], [3.609, 0.367, 23.551], [10.229, 7.364, 22.087], [6.095, 2.115, 21.787], [8.923, 5.591, 19.422], [6.092, 5.614, 21.794], [2.003, 9.372, 17.841], [2.3, 4.027, 19.272], [7.43, 0.369, 19.615], [4.751, 3.878, 19.952], [1.874, 1.036, 14.773], [0.843, 9.113, 21.795], [1.885, 7.389, 16.211], [0.841, 5.615, 21.8], [0.815, 7.541, 17.764], [4.63, 0.328, 16.23], [2.316, 2.116, 23.179], [5.775, 0.308, 17.976], [8.857, 3.864, 23.556], [8.818, 2.12, 21.592], [7.488, 3.766, 19.337], [9.826, 9.193, 17.932], [3.571, 2.122, 21.595], [8.254, 8.152, 15.376], [10.228, 3.865, 22.084], [3.4, 2.133, 19.482], [4.67, 0.39, 19.81], [0.909, 3.741, 17.852], [8.614, 2.04, 19.454], [6.093, 9.114, 21.792], [2.156, 0.386, 19.883], [10.228, 10.303, 15.66], [3.569, 9.113, 21.598], [3.607, 3.864, 23.554], [8.815, 5.614, 21.599], [2.315, 5.613, 23.184], [3.307, 9.086, 19.517], [4.649, 7.41, 20.042], [8.45, 8.983, 19.448], [2.314, 9.113, 23.182], [0.764, 0.388, 18.404], [8.857, 0.367, 23.546], [8.856, 7.364, 23.557], [7.564, 9.113, 23.18], [9.949, 7.374, 19.936], [10.232, 0.365, 22.079], [6.416, 3.863, 23.605], [3.566, 5.614, 21.597], [7.566, 2.116, 23.176], [3.606, 7.364, 23.552], [4.981, 0.365, 22.081], [6.418, 0.366, 23.605], [1.166, 3.863, 23.611], [3.601, 5.676, 19.538], [7.564, 5.613, 23.182], [10.416, 5.626, 17.938], [5.97, 4.004, 18.015], [1.168, 0.366, 23.605], [1.166, 7.367, 23.615], [6.416, 7.365, 23.608], [3.741, 1.082, 11.873], [7.448, 1.236, 17.172], [9.962, 0.357, 19.964], [4.978, 3.864, 22.08], [8.818, 9.111, 21.597], [4.826, 2.298, 17.955], [4.944, 5.696, 18.036], [0.844, 2.116, 21.792], [4.978, 7.362, 22.081], [9.986, 3.838, 19.949], [8.305, 10.145, 16.256], [7.153, 9.199, 17.693], [2.139, 1.836, 17.84], [5.962, 7.477, 17.991], [8.054, 3.341, 14.609], [5.746, 10.075, 12.974], [8.044, 1.878, 13.383], [9.82, 9.532, 11.02], [5.644, 3.994, 15.793], [4.601, 4.811, 14.349], [10.071, 2.087, 17.968], [5.584, 7.562, 15.853], [7.663, 4.762, 17.0], [4.978, 5.835, 12.773], [3.344, 2.186, 15.825], [2.237, 7.19, 19.171], [7.316, 5.988, 12.395], [3.586, 8.84, 16.025], [7.543, 7.105, 19.168], [7.488, 0.026, 14.411], [8.879, 9.12, 13.267]]}, "structure_after_r2SCAN": {"cell_angstrom": [10.5, 10.5, 29.0], "elements": "Si Si O O Si O O Si O Si Si Si O O O O Si Si O O O O Si O O O O O Si O Si O O O O O Si O Si O Si O O O O O O O O O Si O Si Si Si Si O Si O O O O O Si Si O O O O O O Si O Hf O Hf O O O O O O O O O Hf O Hf Hf O O O O O O Hf Hf O Hf Hf O O O O O O Hf Hf O Hf Hf Hf O O Hf O Hf O O Hf O Hf O O Hf Hf O Hf O O O O O O Hf O O O O Hf O Hf O O Mg O Dy Mg O O Mg O O O O Dy O Mg Dy O O Dy", "tags": "011000010001101000101101010110100101011010111000000101110001111011010101222121111121211212211212111121122221112122212222222212112221112211221111111111111111111111", "positions_angstrom": [[4.136, 7.156, 6.584], [0.625, 0.321, 14.151], [8.012, 4.455, 11.426], [8.192, 3.64, 8.903], [0.783, 10.255, 6.236], [3.46, 0.611, 9.268], [5.888, 6.121, 8.803], [7.355, 4.456, 15.266], [10.328, 5.417, 8.181], [1.398, 2.364, 6.73], [1.23, 7.497, 6.155], [9.717, 7.914, 10.662], [2.536, 3.993, 15.887], [1.045, 3.868, 6.306], [2.298, 3.225, 9.789], [9.166, 0.664, 9.101], [3.33, 0.616, 7.661], [4.938, 7.411, 9.2], [3.672, 9.245, 13.602], [4.761, 0.127, 7.122], [3.876, 3.103, 13.585], [4.683, 8.993, 17.684], [5.347, 4.935, 7.781], [6.041, 1.812, 12.848], [4.253, 4.158, 8.69], [0.984, 9.279, 13.477], [7.31, 9.97, 7.337], [0.685, 7.101, 10.475], [8.701, 0.329, 10.65], [4.71, 5.647, 6.465], [8.69, 3.438, 10.442], [0.608, 2.029, 8.111], [0.932, 1.259, 5.601], [1.239, 1.143, 10.594], [3.703, 7.352, 8.143], [3.113, 5.381, 10.845], [5.804, 9.42, 7.406], [4.739, 3.356, 11.048], [6.967, 7.429, 14.727], [8.168, 1.87, 6.956], [0.914, 2.456, 9.681], [9.794, 10.191, 6.833], [8.495, 1.907, 11.149], [8.885, 7.305, 11.877], [7.361, 5.859, 14.34], [0.265, 6.257, 5.712], [1.03, 7.616, 7.785], [5.348, 8.243, 6.338], [2.071, 10.156, 7.255], [5.714, 8.797, 8.909], [7.937, 3.423, 7.329], [10.317, 3.424, 10.317], [8.584, 0.428, 7.58], [2.734, 0.499, 10.716], [3.609, 4.043, 10.128], [3.77, 6.461, 11.862], [6.418, 3.913, 7.152], [10.377, 4.962, 6.619], [2.784, 7.264, 5.728], [4.628, 7.408, 10.796], [2.479, 9.494, 11.227], [6.703, 8.106, 13.267], [9.879, 0.767, 13.236], [0.256, 6.779, 8.95], [4.641, 2.428, 12.356], [7.505, 10.152, 11.523], [2.973, 2.084, 7.031], [9.269, 7.561, 9.153], [0.846, 8.879, 5.385], [2.49, 7.244, 12.515], [8.918, 4.305, 6.374], [2.385, 8.837, 12.706], [3.598, 0.27, 23.087], [10.218, 7.267, 21.623], [6.084, 2.018, 21.323], [8.917, 5.422, 18.863], [6.081, 5.517, 21.33], [2.06, 9.274, 17.351], [2.283, 3.936, 18.786], [7.384, 0.241, 19.317], [4.715, 3.782, 19.485], [1.982, 1.072, 14.39], [0.832, 9.016, 21.331], [2.047, 7.143, 15.888], [0.83, 5.518, 21.337], [0.851, 7.428, 17.348], [4.988, 0.14, 15.628], [2.305, 2.018, 22.715], [5.914, 0.227, 17.737], [8.846, 3.766, 23.092], [8.807, 2.023, 21.128], [7.463, 3.636, 18.97], [9.875, 9.054, 17.51], [3.56, 2.025, 21.131], [8.375, 8.173, 15.166], [10.217, 3.768, 21.62], [3.394, 2.035, 19.028], [4.664, 0.332, 19.426], [1.118, 3.69, 17.221], [8.651, 1.945, 18.952], [6.082, 9.017, 21.328], [2.158, 0.331, 19.359], [10.46, 10.522, 15.638], [3.558, 9.016, 21.135], [3.596, 3.767, 23.09], [8.804, 5.517, 21.135], [2.304, 5.516, 22.72], [3.281, 9.036, 19.085], [4.653, 7.318, 19.572], [8.502, 8.835, 19.055], [2.303, 9.016, 22.718], [0.772, 0.33, 17.824], [8.846, 0.27, 23.082], [8.845, 7.267, 23.093], [7.553, 9.016, 22.716], [9.985, 7.235, 19.432], [10.221, 0.268, 21.615], [6.405, 3.766, 23.141], [3.555, 5.517, 21.133], [7.554, 2.018, 22.712], [3.595, 7.267, 23.088], [4.97, 0.268, 21.617], [6.407, 0.269, 23.141], [1.155, 3.766, 23.147], [3.55, 5.606, 19.099], [7.552, 5.516, 22.718], [10.529, 5.488, 17.419], [5.949, 3.927, 17.685], [1.158, 0.268, 23.141], [1.155, 7.27, 23.151], [6.404, 7.268, 23.144], [3.794, 1.083, 11.829], [7.679, 1.258, 17.066], [9.977, 0.277, 19.432], [4.967, 3.767, 21.616], [8.807, 9.014, 21.133], [4.898, 2.132, 17.537], [4.9, 5.616, 17.638], [0.833, 2.019, 21.328], [4.967, 7.265, 21.617], [9.945, 3.771, 19.504], [8.468, 10.143, 16.071], [7.23, 9.155, 17.358], [2.234, 1.764, 17.296], [5.935, 7.382, 17.77], [8.22, 3.376, 14.541], [5.699, 10.17, 13.24], [8.083, 1.938, 13.287], [9.816, 9.543, 10.956], [5.756, 4.024, 15.553], [4.039, 4.805, 14.596], [10.22, 2.121, 17.531], [5.696, 7.48, 15.704], [7.715, 4.89, 16.828], [4.687, 5.878, 13.034], [3.599, 1.948, 15.463], [2.227, 7.146, 18.793], [7.395, 6.026, 12.289], [3.693, 8.627, 15.726], [7.549, 7.023, 18.841], [7.606, 0.096, 14.338], [8.853, 9.151, 13.094]]}, "notes_on_the_results": {"known_limit": "Where our DFT code holds a lanthanide's 4f shell in the core, it uses pslibrary's PAW files with an added f projector. That projector was set by agreement with VASP, so a repeat in VASP isn't wholly independent. "}, "run_times": ["melt and quench of 2 cells with the learned potential PET-MAD, 64 runs (162 atoms): 2,444 to 7,464 s each on 4 vCPUs (AMD EPYC, Intel Xeon).", "r²SCAN relaxation in our DFT code, 128 runs (162 atoms): 111 to 1,557 s each on 16 vCPUs (AMD EPYC, Intel Xeon).", "HSE06 single point in our DFT code, 4 runs (162 atoms): 434 to 1,188 s each on 16 vCPUs (AMD EPYC, Intel Xeon)."]}